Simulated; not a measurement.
{"formula": "C5H8N2O5", "space_group": "P-1", "property": "band gap", "method": {"name": "HSE06, without phonons or spin–orbit coupling, but for the values that name the coupling", "program": "dft", "known_error": "In our tests on crystals of molecules or rare-gas atoms, HSE06's gap was 2 to 4.6 eV narrower than our G₀W₀'s and 3.8 narrower than one measured band gap, though 0.3 above one edge of absorption."}, "notes": ["Coordinates of k are in the reciprocal axes of the conventional cell."], "values": {"band_gap_eV": 5.94, "gap_type": "indirect, but nearly direct", "valence_top_at": "zone-boundary point k = (0, 0, 0.5)", "conduction_bottom_at": "Γ", "least_direct_gap_eV": 5.96, "least_direct_gap_at": "Γ", "band_gap_with_spin_orbit_eV": 5.94}, "structure": {"cell": {"a": 6.292, "b": 7.448, "c": 7.753, "alpha": 72.41, "beta": 80.93, "gamma": 76.26}, "sites": [["C", "2i", 0.0631, 0.3199, 0.344], ["C", "2i", 0.1736, 0.6779, 0.586], ["C", "2i", 0.3042, 0.3477, 0.7957], ["C", "2i", 0.3049, 0.7985, 0.8969], ["C", "2i", 0.3233, 0.5575, 0.7366], ["H", "2i", 0.1397, 0.7804, 0.1471], ["H", "2i", 0.2046, 0.823, 0.5373], ["H", "2i", 0.2097, 0.6118, 0.4739], ["H", "2i", 0.2146, 0.5396, 1.0128], ["H", "2i", 0.2409, 0.9918, 0.0428], ["H", "2i", 0.341, 0.1526, 0.313], ["H", "2i", 0.3622, 0.1234, 0.7092], ["H", "2i", 0.4933, 0.5626, 0.6801], ["O", "2i", 0.1337, 0.4678, 0.2724], ["O", "2i", 0.1856, 0.1466, 0.3644], ["O", "2i", 0.2474, 0.2651, 0.9519], ["O", "2i", 0.3586, 0.2675, 0.6614], ["O", "2i", 0.3971, 0.9027, 0.7584], ["N", "2i", 0.2381, 0.854, 0.0496], ["N", "2i", 0.2732, 0.6272, 0.896]], "relaxed_in": "r²SCAN+rVV10", "starting_structure": "a measured one from the Crystallography Open Database"}, "ground_state": {"method": "r²SCAN+rVV10", "program": "dft", "energy_above_hull_meV_per_atom": 107, "band_gap_eV": 4.77, "magnetic_order": "none"}, "notes_on_the_results": {"notes": ["Spin–orbit coupling doesn't change the gap in r²SCAN on this structure, and so is taken not to change HSE06's.", "The remaining notes are on the crystal's structure and ground state.", "Its volume ends 6% smaller than in the measured structure from which it began. The calculation leaves out thermal and zero-point expansion."]}, "run_times": {"this_property": ["HSE06 single point with band energies (40 atoms, 3×3×3 k-mesh, bands at 7 k-points): 18 s on 16 vCPUs (AMD EPYC).", "r²SCAN single point, 2 runs (40 atoms): 7 s (36 k-points) and 17 s (140 k-points) on 16 vCPUs (AMD EPYC).", "r²SCAN single point with band energies, 2 runs (40 atoms, 36 k-points): 8 s (bands at 144 k-points) and 9 s (bands at 30 k-points) on 16 vCPUs (AMD EPYC).", "r²SCAN+SOC single point with band energies (40 atoms, 36 k-points, with a search for the band edges over many further k-points): 20 s on 16 vCPUs (AMD EPYC).", "Together these used 21 vCPU-minutes.", "Of these, the runs added for a study of the band edges with spin–orbit coupling (methods run: r²SCAN, r²SCAN+SOC) used 16 vCPU-minutes.", "A calculation may also rest on runs that weren't added for it."]}}